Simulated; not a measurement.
{"formula": "Ca5In2P6", "space_group": "Pbam", "property": "orbital make-up of the electronic states", "method": {"name": "r²SCAN, with Löwdin's projections of the states", "program": "our DFT code", "known_error": "In our tests on 61 crystals, our DFT code and VASP agreed within 0.05 eV on a centre and 1 point on a share nine times in ten, but another choice of orbitals often changes a share by 10 to 60% of itself, and typically moves a centre by 0.1 eV, or by 0.3 for an early metal's d and 0.7 for a metal's p."}, "notes": ["Our DFT code projects the states on free atoms' orbitals, made orthogonal by Löwdin's method, and our own script averages over energy, so counts and shares are approximate.", "A shell's centre is the mean energy of the middle 80% of its filled states, over all its element's atoms, and its marks are the means around their 10% and 90% points. Its count includes its share of the bonds, so a formally empty shell has one too.", "Energies are from the valence-band top, and states are counted down to −17 eV. A shell may have gaps between its marks, so its centre is a mean and needn't be a level. Weight in a distant band can pull a mark far out, and the centre too.", "The shares of the highest filled and the lowest empty state are means over any states that are degenerate with them. Those within 0.3 eV can differ, since a flatter band nearby can outweigh that state.", "The rest of the states lies in shells that aren't named, such as most elements' outer s, or in no orbital, as between the atoms. Most metals' empty p shells aren't projected on, so their neighbours' counts and shares take in part of that weight.", "The empty d shell of Ca is projected on for the shares, and not for the counts.", "The d shell of Ca is wide enough to take in part of the neighbours' states, so its weight in the filled states can be too high.", "These states are calculated without spin–orbit coupling, which would split In 5p."], "values": {"filled_shells": {"In 5s": {"electrons_per_atom": 1.1, "centre_eV": -6.86, "lower_mark_eV": -10.8, "upper_mark_eV": -4.1}, "In 5p": {"electrons_per_atom": 2.0, "centre_eV": null, "lower_mark_eV": null, "upper_mark_eV": -1.8}, "P 3p": {"electrons_per_atom": 4.4, "centre_eV": -2.34, "lower_mark_eV": -4.8, "upper_mark_eV": -1.0}}, "shares_within_0.3_eV_of_the_valence_band_top_percent": {"P 3p": 83, "Ca 3d": 14, "the rest": 3}, "shares_within_0.3_eV_of_the_conduction_band_bottom_percent": {"Ca 3d": 45, "P 3p": 24, "In 5s": 8, "In 5p": 8, "the rest": 16}, "shares_of_the_highest_filled_state_percent": {"P 3p": 87, "Ca 3d": 11, "the rest": 2}, "shares_of_the_lowest_empty_state_percent": {"Ca 3d": 46, "P 3p": 20, "In 5s": 11, "In 5p": 7, "the rest": 17}}, "structure": {"cell": {"a": 11.22, "b": 13.04, "c": 4.158}, "sites": [["Ca", "2a", 0, 0, 0], ["Ca", "4g", 0.0883, 0.2528, 0], ["Ca", "4g", 0.1809, 0.5101, 0], ["In", "4h", 0.1667, 0.7154, 0.5], ["P", "4g", 0.1602, 0.826, 0], ["P", "4h", 0.0248, 0.4159, 0.5], ["P", "4h", 0.1518, 0.0991, 0.5]], "relaxed_in": "r²SCAN", "starting_structure": "a calculated one from the Alexandria database"}, "ground_state": {"method": "r²SCAN", "program": "our DFT code", "energy_above_hull_meV_per_atom": 6, "magnetic_order": "none"}, "notes_on_the_results": {"notes": ["Part of In 5p lies far down, among the s bands, which pull its lower mark down to −10.1 eV, and can pull its centre too, which comes out at −4.82 eV, so neither is given as a value.", "The remaining notes are on the crystal's structure and ground state.", "At its size, the gap in r²SCAN is typically 20 to 40% too narrow, by our tests, and can be under half the real one."]}, "run_times": {"this_property": ["Our DFT code, r²SCAN single point with density of states, 2 runs (26 atoms, 63 k-points, 325-point k-mesh for the density of states): 40 to 45 s each on 16 vCPUs (AMD EPYC).", "Of these, the runs added for the analysis of the shells (methods run: r²SCAN) used 11 vCPU-minutes.", "Of these, the runs added for the analysis of the band edges (methods run: r²SCAN) used 12 vCPU-minutes.", "A calculation may also rest on runs that weren't added for it."]}}